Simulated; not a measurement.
{"formula": "BaSr3S4", "space_group": "Cmmm", "property": "infrared spectrum", "method": {"name": "r²SCAN+rVV10, from the harmonic vibrations at Γ and the Born charges, with the response to a field in r²SCAN", "program": "dft", "known_error": "In our tests of r²SCAN on 200 measured infrared and Raman lines of 41 crystals, half of the frequencies were within 1.6% and nine in ten within 7%, soft ones worst, but no intensity was compared with a measurement."}, "notes": ["By symmetry, the optical modes are 2Ag + 2B1g + B2g + B3g, seen in Raman spectra alone; 4B1u + 5B2u + 5B3u, seen in infrared spectra alone; and Au, seen in neither.", "Only a few kinds of bond are examined in naming a mode's motion, so it may also stretch others.", "The lines are at their harmonic, transverse frequencies. Stability away from Γ wasn't calculated. Intensities are areas, averaged over directions and for a mole of the formula as it's written. A relative one has the largest as 100, and is null where symmetry forbids the line. Brackets give the direction of the field that is absorbed. Only the main shares of the kinetic energy are given.", "The remaining notes are on the crystal's structure and ground state.", "The gap in r²SCAN+rVV10 is typically 20 to 30% too narrow, by our tests."], "values": {"infrared_active_lines": 14, "strongest_line_cm-1": 170, "its_intensity_km_per_mol": 633, "total_intensity_km_per_mol": 2830, "highest_polar_longitudinal_frequency_cm-1": 286, "lines": [{"frequency_cm-1": 78, "symmetry": "B3u (∥ a)", "relative_intensity": 0, "raman_active": false, "kinetic_energy": "Sr 48%, Ba 37%, S 15%"}, {"frequency_cm-1": 79, "symmetry": "B1u (∥ c)", "relative_intensity": 0, "raman_active": false, "kinetic_energy": "Ba 43%, Sr 42%, S 15%"}, {"frequency_cm-1": 96, "symmetry": "B2u (∥ b)", "relative_intensity": 0, "raman_active": false, "kinetic_energy": "Sr 54%, Ba 45%"}, {"frequency_cm-1": 98, "symmetry": "Au", "relative_intensity": null, "raman_active": false, "kinetic_energy": "Sr 100%"}, {"frequency_cm-1": 101, "symmetry": "B3u (∥ a)", "relative_intensity": 0, "raman_active": false, "kinetic_energy": "Sr 92%"}, {"frequency_cm-1": 101, "symmetry": "B1u (∥ c)", "relative_intensity": 0, "raman_active": false, "kinetic_energy": "Sr 71%, Ba 25%"}, {"frequency_cm-1": 128, "symmetry": "B2u (∥ b)", "relative_intensity": 0, "raman_active": false, "kinetic_energy": "Sr 84%"}, {"frequency_cm-1": 164, "symmetry": "B3u (∥ a)", "relative_intensity": 48, "raman_active": false, "kinetic_energy": "Sr 48%, S 33%, Ba 19%"}, {"frequency_cm-1": 165, "symmetry": "B2u (∥ b)", "relative_intensity": 55, "raman_active": false, "kinetic_energy": "Sr 52%, S 37%", "motion": "stretches Sr–S"}, {"frequency_cm-1": 166, "symmetry": "B1g", "relative_intensity": null, "raman_active": true, "kinetic_energy": "S 100%", "motion": "stretches Sr–S"}, {"frequency_cm-1": 170, "symmetry": "B3g", "relative_intensity": null, "raman_active": true, "kinetic_energy": "S 100%", "motion": "stretches Sr–S"}, {"frequency_cm-1": 170, "symmetry": "B1u (∥ c)", "relative_intensity": 100, "raman_active": false, "kinetic_energy": "S 75%, Sr 25%", "motion": "stretches Sr–S"}, {"frequency_cm-1": 174, "symmetry": "B3u (∥ a)", "relative_intensity": 52, "raman_active": false, "kinetic_energy": "Sr 47%, S 44%", "motion": "stretches Sr–S"}, {"frequency_cm-1": 177, "symmetry": "B2u (∥ b)", "relative_intensity": 71, "raman_active": false, "kinetic_energy": "Sr 58%, S 41%", "motion": "stretches Sr–S"}, {"frequency_cm-1": 199, "symmetry": "B3u (∥ a)", "relative_intensity": 49, "raman_active": false, "kinetic_energy": "S 81%", "motion": "stretches Sr–S and Ba–S"}, {"frequency_cm-1": 199, "symmetry": "B1u (∥ c)", "relative_intensity": 48, "raman_active": false, "kinetic_energy": "S 82%", "motion": "stretches Sr–S and Ba–S"}, {"frequency_cm-1": 200, "symmetry": "B2g", "relative_intensity": null, "raman_active": true, "kinetic_energy": "S 100%", "motion": "stretches Ba–S and Sr–S"}, {"frequency_cm-1": 204, "symmetry": "Ag", "relative_intensity": null, "raman_active": true, "kinetic_energy": "S 100%", "motion": "stretches Ba–S and Sr–S"}, {"frequency_cm-1": 221, "symmetry": "B2u (∥ b)", "relative_intensity": 23, "raman_active": false, "kinetic_energy": "S 93%"}, {"frequency_cm-1": 235, "symmetry": "B1g", "relative_intensity": null, "raman_active": true, "kinetic_energy": "S 100%", "motion": "stretches Sr–S"}, {"frequency_cm-1": 257, "symmetry": "Ag", "relative_intensity": null, "raman_active": true, "kinetic_energy": "S 100%", "motion": "stretches Ba–S and Sr–S"}]}, "structure": {"cell": {"a": 8.655, "b": 12.23, "c": 4.321}, "sites": [["Ba", "2a", 0, 0, 0], ["Sr", "2b", 0.5, 0, 0], ["Sr", "4f", 0.25, 0.25, 0.5], ["S", "4h", 0.2598, 0, 0.5], ["S", "4i", 0, 0.2547, 0]], "relaxed_in": "r²SCAN+rVV10", "starting_structure": "a calculated one from the Alexandria database"}, "ground_state": {"method": "r²SCAN+rVV10", "program": "dft", "energy_above_hull_meV_per_atom": 16, "magnetic_order": "none"}, "notes_on_the_results": {"notes": ["The Born charges, as means over directions and each element's atoms, are 2.56 for Ba, 2.37 for Sr and −2.42 for S."]}, "run_times": {"this_property": ["r²SCAN+rVV10 finite-difference Γ-point phonons with their ground state (8 atoms, 80 k-points): 32 s on 16 vCPUs (AMD EPYC).", "r²SCAN DFPT permittivity and Born charges with their ground state (8 atoms, 80 k-points, further k-points of its own for the field's response): 8 s on 16 vCPUs (AMD EPYC).", "Together these used 11 vCPU-minutes."]}}